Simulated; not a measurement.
{"formula": "Ba2UO2(PO4)2", "space_group": "P-1", "property": "Seebeck coefficient against doping and temperature", "of": {"carriers": "holes"}, "method": {"name": "Boltzmann equation at a constant relaxation time, on r²SCAN's bands with spin–orbit coupling", "program": "The DFT code and BoltzTraP2 26.3.1", "known_error": "In our only tests with gaps over 1 eV in r²SCAN, on three oxides and TiCoSb, whose gaps reach 2.2 eV, it fell short of all 14 measured coefficients, typically by a third. Our checks add no k-points between the lines that a note describes, so a value can occasionally be off by several times what they show, above all where many bands cross near an edge, as in a supercell."}, "notes": ["Each mass is that of one parabolic band with as many holes and the same conductivity or Seebeck coefficient.", "The values without an axis are for grains of all orientations side by side. In so low a symmetry the axes are the conductivity's principal ones, which are found anew at each doping and temperature.", "While one sign of carrier conducts, the coefficient depends on how the relaxation time changes with energy, and not on its length. The second set of values has scattering in proportion to the density of states, which in doped crystals missed measurements by more, nearly always falling short, and sometimes had the wrong sign.", "Doping only moves the Fermi level in the static crystal's bands, which is crude at 10²¹ per cm³. Phonon drag and polarons are left out, and whether the crystal can be so doped or so heated isn't calculated.", "The remaining notes are on the crystal's structure and ground state.", "Where empty 5f levels set the gap, that in r²SCAN can be far narrower than a hybrid functional's, and we haven't tested it against measurement.", "With spin–orbit coupling a gap in r²SCAN is usually too narrow, so it needn't be nearer the real one than the gap without."], "caution": "Some of these results are doubtful; see the notes after them.", "structure": {"cell": {"a": 6.755, "b": 8.674, "c": 9.163, "alpha": 105.51, "beta": 94.42, "gamma": 110.27}, "sites": [["Ba", "2i", 0.15, 0.0455, 0.2609], ["Ba", "2i", 0.1844, 0.5803, 0.8066], ["U", "2i", 0.4974, 0.7462, 0.2876], ["P", "2i", 0.2089, 0.821, 0.5298], ["P", "2i", 0.2258, 0.3086, 0.0364], ["O", "2i", 0.0019, 0.8086, 0.9617], ["O", "2i", 0.0572, 0.7212, 0.6154], ["O", "2i", 0.1426, 0.7391, 0.3517], ["O", "2i", 0.2071, 0.008, 0.5735], ["O", "2i", 0.2471, 0.5017, 0.1016], ["O", "2i", 0.2546, 0.2855, 0.8656], ["O", "2i", 0.3934, 0.2733, 0.1268], ["O", "2i", 0.4421, 0.834, 0.5619], ["O", "2i", 0.4133, 0.388, 0.6269], ["O", "2i", 0.4298, 0.8676, 0.1735]], "relaxed_in": "r²SCAN", "starting_structure": "a measured one from the Crystallography Open Database"}, "values": {"net_doping_per_cm3": [1e+18, 1e+19, 1e+20, 1e+21], "seebeck_coefficient_microvolt_per_K": {"300 K": [712, 514, 314, 105], "600 K": [748, 550, 351, 147], "900 K": [792, 594, 395, 200]}, "seebeck_coefficient_with_scattering_by_density_of_states_microvolt_per_K": {"300 K": [701, 503, 305, 107], "600 K": [744, 545, 346, 143], "900 K": [781, 582, 384, 186]}, "seebeck_coefficient_by_axis_microvolt_per_K": {"best conducting": {"300 K": [709, 510, 311, 100], "600 K": [739, 540, 341, 134], "900 K": [770, 571, 373, 172]}, "second": {"300 K": [715, 517, 318, 111], "600 K": [754, 555, 356, 154], "900 K": [800, 602, 404, 210]}, "third": {"300 K": [723, 525, 325, 115], "600 K": [780, 582, 384, 190], "900 K": [856, 658, 461, 271]}}, "conductivity_over_relaxation_time_1e18_per_ohm_m_s": {"300 K": [0.0011, 0.011, 0.11, 0.83], "600 K": [0.00058, 0.0058, 0.057, 0.47], "900 K": [0.0004, 0.004, 0.039, 0.34]}, "conductivity_over_relaxation_time_by_axis_1e18_per_ohm_m_s": {"best conducting": {"300 K": [0.002, 0.02, 0.2, 1.5], "600 K": [0.001, 0.01, 0.098, 0.8], "900 K": [0.00065, 0.0065, 0.064, 0.54]}, "second": {"300 K": [0.00097, 0.0097, 0.094, 0.73], "600 K": [0.00052, 0.0052, 0.051, 0.43], "900 K": [0.00037, 0.0037, 0.037, 0.33]}, "third": {"300 K": [0.00034, 0.0033, 0.033, 0.26], "600 K": [0.0002, 0.002, 0.02, 0.17], "900 K": [0.00017, 0.0017, 0.017, 0.17]}}, "fermi_level_below_the_valence_band_top_eV": {"300 K": [-0.18, -0.12, -0.06, 0.01], "600 K": [-0.4, -0.28, -0.16, -0.03], "900 K": [-0.63, -0.45, -0.27, -0.08]}, "conductivity_mass_in_electron_masses": {"300 K": [26, 26, 26, 34], "600 K": [49, 49, 50, 60], "900 K": [71, 71, 72, 82]}, "seebeck_mass_in_electron_masses": {"300 K": [5.4, 5.4, 5.3, 3.8], "600 K": [3.6, 3.6, 3.5, 3.0], "900 K": [3.4, 3.4, 3.3, 3.2]}, "highest_power_factor_over_relaxation_time_1e10_W_per_m_K2_s": {"300 K": 1.5, "600 K": 1.1, "900 K": 1.4}, "doping_at_that_power_factor_per_cm3": {"300 K": 4e+20, "600 K": 5e+20, "900 K": 1e+21}, "seebeck_coefficient_at_that_power_factor_microvolt_per_K": {"300 K": 202, "600 K": 202, "900 K": 200}, "gap_of_these_bands_eV": 2.29}, "ground_state": {"method": "r²SCAN", "program": "dft", "energy_above_hull_meV_per_atom": 0, "magnetic_order": "none"}, "notes_on_the_results": {"notes": ["Those differ slightly, which adds to the error of any difference between the runs, and can by itself fail a check.", "The holes are so heavy that they may hop rather than move in bands, which the calculation assumes.", "The bands have a gap of 2.29 eV, against a gap of 2.52 eV without spin–orbit coupling. r²SCAN puts empty f bands too low and filled ones too high, so these results would be unreliable if the narrow f bands of U lay near a band edge, which this calculation doesn't tell.", "Within 0.3 eV of their top, the valence bands have maxima at the zone-boundary point k = (0.5, 0, 0) (one valley), at the zone-boundary point k = (0.5, 0, −0.5) (one valley, 0.14 eV lower) and at the zone-boundary point k = (0, 0.5, −0.5) (one valley, 0.26 eV lower). Here k is in the reciprocal axes of the conventional cell. Valleys with a barrier of under 15 meV between them count as one. Where two bands cross, the interpolation can make the crossing look like a valley.", "The sums count the calculated bands' states within 1.2 eV of the band edges, with BoltzTraP2's limit on the Fermi function's argument (fd._FD_XMAX) set to 60. For the second set, our script finds the mean squared velocity at each energy in bins of 0.005 meV, on up to eight randomly shifted k-meshes.", "BoltzTraP2 interpolated the bands from 388 k-points that symmetry leaves distinct, and misses further points near the edges by about 1 meV. The crystal's lattice planes lie up to 8.7 Å apart, so each k-point near a band edge was put on a line of 16 across the zone, at right angles to those planes. As a check, the sums were repeated with lines of half as many, and with a Fourier series that is smoother from one line to the next, each time with other random shifts. That changes the given tables of Seebeck coefficients and conductivities by 2% or less, with a coefficient's size taken as at least 86 μV/K and at most 500.", "The highest power factor is sought among the dopings of 10¹⁷ to 10²¹ per cm³ that give the coefficient the carriers' own sign, and leave the Fermi level within 0.5 eV of the gap. At 900 K it is still rising at one of those limits."]}, "run_times": {"this_property": ["r²SCAN+SOC single point with band energies, 2 runs (30 atoms, 36 k-points): 40 s (bands at 40 k-points) and 44 s (bands at 50 k-points) on 16 vCPUs (AMD EPYC).", "r²SCAN+SOC single point with band energies, 2 runs (30 atoms, 36 k-points, bands at 172 k-points): 39 to 61 min each on 16 vCPUs (Intel Xeon).", "BoltzTraP2, band interpolation and Boltzmann transport, 3 runs (30 atoms, 22 bands): from 15 s (196 irreducible k-points) to 21 s (388 irreducible k-points) on 4 vCPUs (Intel Xeon), summing to 52 s.", "BoltzTraP2, band interpolation and search for valleys (30 atoms, 22 bands, 50 irreducible k-points): 2 s on 4 vCPUs (AMD EPYC).", "Together these used 27 vCPU-hours."]}}